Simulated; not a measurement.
{"formula": "NpPS", "space_group": "Cm", "property": "Mössbauer parameters", "of": {"nucleus": "237Np"}, "method": {"name": "r²SCAN", "program": "dft", "known_error": "In our tests its isomer shifts missed 6 measured ones by 6 mm/s on average, of a range of 92."}, "notes": ["The parameters are for atoms at rest. They are calculated with harder PAW data than usual. Velocities are for the γ ray of 59.54 keV. The coupling is eQVzz, for the ground level's tabulated quadrupole moment Q of +3886 mb (Stone, IAEA, INDC(NDS)-0833, 2021). A site's number counts its element's sites in the structure's order.", "The isomer shift is against NpAl₂, from the density at the nucleus by a straight line that is fitted to the measured shifts of 6 sites. So few sites, of which only one is in a metal, make the known error itself unsure. The one of Np(VI) was missed by 16 mm/s when it was left out of the fit. We haven't compared this nucleus's calculated couplings with measured ones.", "Spin–orbit coupling is left out, which can move the gradients at and beside Np. In our tests it moved some heavy elements' by next to nothing, and Bi's in Bi₂Se₃ by over half.", "The gradients are those of the magnetic state, whose order, uneven filling of the orbitals or slight distortion can give a site a gradient or an asymmetry that the structure's symmetry forbids.", "The remaining notes are on the crystal's structure and ground state.", "The crystal's structure is within 0.1 Å of space group Imm2.", "A partly filled 5f shell has several states in r²SCAN, and a calculation can end in one that is up to 0.1 eV per atom above the lowest, with another gap and another ranking of the magnetic orders. In our tests, r²SCAN's volumes for metals with moments on uranium, plutonium or americium ran from 6% too small to 15% too large. An order of the 5f electrons can distort a crystal far more here than it really does: in our tests it strained a cubic one by 3.5%.", "The ground state's moments on neptunium are the spins alone, without the orbital moments that spin–orbit coupling brings. The real moments on neptunium, and their order, may be quite different, and in many such metals they vanish.", "DFT can miss strong correlation in the 5f bands of neptunium, so the real states at the Fermi level may be quite different.", "r²SCAN can give a metal moments that are too large, or that the real one lacks, and can choose the wrong order."], "caution": "The crystal's structure or ground state is in some doubt; see the notes after the results.", "values": {"sites": {"Np1": {"isomer_shift_mm_per_s": 20, "quadrupole_coupling_mm_per_s": null}, "Np2": {"isomer_shift_mm_per_s": 20, "quadrupole_coupling_mm_per_s": null}}, "mean_isomer_shift_mm_per_s": 20}, "structure": {"cell": {"a": 17.183, "b": 3.764, "c": 3.922, "beta": 103.13}, "sites": [["Np", "2a", 0, 0, 0], ["Np", "2a", 0.2785, 0, 0.2812], ["P", "2a", 0.1379, 0, 0.665], ["P", "2a", 0.6406, 0, 0.0306], ["S", "2a", 0.454, 0, 0.4505], ["S", "2a", 0.8253, 0, 0.8208]], "relaxed_in": "r²SCAN", "starting_structure": "a calculated one from the Open Quantum Materials Database"}, "ground_state": {"method": "r²SCAN", "program": "dft", "energy_above_hull_meV_per_atom": 17, "magnetic_order": "ferrimagnetic", "kind_of_order_is_decided_in_this_method": false}, "notes_on_the_results": {"notes": ["At Np1 the calculation gives a quadrupole coupling eQVzz of +26.46 mm/s, from Vzz = +13.5 towards a neighbouring S and η = 0.57, with Vzz in 10²¹ V/m².", "At Np2 the calculation gives a quadrupole coupling eQVzz of +27.14 mm/s, from Vzz = +13.9 along a (towards a neighbouring S) and η = 0.35, with Vzz in 10²¹ V/m².", "No quadrupole coupling is given as a value, since the f shell may be partly filled, and this calculation can't be relied on for which of its orbitals are filled.", "No hyperfine field is given, since at Np it usually comes mostly from the 5f electrons' orbital moment, which needs spin–orbit coupling.", "The remaining notes are on the crystal's structure and ground state.", "The crystal's relaxation began in space group I4/mmm with 6 atoms in the primitive cell, and didn't keep that symmetry.", "The crystal lies 17 meV per atom above another structure of this formula, one built by analogy with a form of CePS, in space group I4mm.", "Its opposed Np moments are equal, as in an antiferromagnet, and it counts as ferrimagnetic only because no symmetry relates their sites.", "Against the structure on which the magnetic orders were first compared, the lowest one's relaxation strains the crystal by up to 3.4% and shifts atoms by up to 0.36 Å.", "Spin–orbit coupling takes the ground state's density of states at the Fermi level from 0.17 to 0.22 per eV per atom."]}, "run_times": {"this_property": ["r²SCAN single point with electric field gradients, 2 runs (12 atoms, spin-polarised, 800 eV cutoff): 5.9 min (392 k-points) and 14 min (864 k-points) on 16 vCPUs."]}}